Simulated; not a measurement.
{"material": "A free film of monoclinic (P2₁/c) HfO2 with (-111) faces, 6 layers of cations thick, at its crystal's own lattice, with 2 × (H2O taken up) on each face of the cell, doped with 1 × (1 Al for Hf and 1 interstitial H) in the cell", "series": ["A free film of monoclinic (P2₁/c) HfO2 with (-111) faces, 6 layers of cations thick, at its crystal's own lattice, with both faces ended alike, doped with 1 × (1 Al for Hf and 1 interstitial H) in the cell. What changes is the ending.", "A free film of monoclinic (P2₁/c) HfO2 with (-111) faces, 6 layers of cations thick, at its crystal's own lattice, with 2 × (H2O taken up) on each face of the cell, doped with 1 × (a dopant's neutral group) in the cell. What changes is the dopant.", "A free film of a compound in the phase monoclinic (P2₁/c) with (-111) faces, 6 layers of cations thick, at its crystal's own lattice, with 2 × (H2O taken up) on each face of the cell, doped with 1 × (1 Al for the host's cation and 1 interstitial H) in the cell. What changes is the compound.", "A free film of HfO2, 6 layers of cations thick, with 4 in each, at its crystal's own lattice, with 2 × (H2O taken up) on each face of the cell, doped with 1 × (1 Al for Hf and 1 interstitial H) in the cell. What changes is the phase and its face."], "method": "Plane-wave PAW DFT in VASP 6.6.1, with static nuclei and a 600 eV cutoff, on a neutral periodic film of Hf23AlO52H9 with 14 Å of vacuum and a dipole correction. It was cut from the crystal's r²SCAN+rVV10 structure (indexed on a cell of 5.087, 5.183 and 5.249 Å at 90.0°, 99.3° and 90.0°), with a face of 6.693 × 7.262 Å at 63.7°. Energies are on a 1×2 k-mesh that is shifted off Γ. Levels are on a 2×2 one with Γ, which can miss a band's edge, and so are HSE06's energies, as differences from r²SCAN+rVV10's. One-shot HSE06 is HSE06's energy and levels on r²SCAN+rVV10's orbitals, without self-consistency. There is no vibrational energy, substrate or electrode. The cell has 24 cation sites, 4 in each layer, so the dopants aren't dilute. At each depth the learned potential PET-MAD, with an electrostatic term of ours, searched their sites and surroundings, from the undoped film's r²SCAN+rVV10 structure. The dopants stay in the named layers of cations, or for an anion beside them, and anything that only balances their charge may lie about a layer further. The middle is only 2 layers under a face's, so it isn't the bulk. It is both central layers, which dopants may share, so the sign of the vacuum's step there can depend on which the search took. The faces' water and hydroxyls start as in the undoped film. Their protons may move, and their O may be replaced or taken, but they weren't otherwise searched again. A vacancy is the undoped film's site that ends empty, so one at an adsorbed water's or hydroxyl's place means that this has filled the vacancy in the lattice. r²SCAN+rVV10 relaxed the lowest few, with every atom free and steps from PET-MAD, and the other functionals' values are single points on the lowest that keeps the phase, or failing that the lowest. For the solution energy the undoped film takes up 1 cation of corundum and 0.5 H2O and gives off 1 cation of monoclinic HfO2, with molecules as free ones at 0 K. By our own mark, a doped film keeps its phase if the bonds of the half of its cations that lie furthest from the dopants are, as vectors, within 0.16 Å of the undoped film's on average.", "known_errors": ["r²SCAN+rVV10's segregation energies, against 4 estimated from annealed surfaces (Y in ZrO2 and Al2O3, Ca in MgO and Mg in Al2O3): 143% off on average (our mark is 50%), and 3 are too large in size; 4 of 4 have the right sign. This missed our marks. Their trends across dopants, and the solution energies, are unchecked.", "The crystals' ionisation energies in HSE06, one-shot or self-consistent, against 9 from photoemission on oxides and GaN: 7% off on average (our mark is 10%), and 3 are too large in size; the changes between them are 71% off (mark 50%), and 24 of 27 go the right way. This missed our marks.", "A search with twice the effort, from another seed, found a lower form, by over 0.05 eV a cell, in 3 of 35 of the dopants' depths that keep their phase. The largest gain was 1.05 eV a cell, or 70% of their mean solution energy.", "With hydrogen on the faces, the levels depend on which of several nearly tied arrangements is lowest. In 33 of our first 94 watered films with several forms, those within 0.1 eV of each other differed by over 0.5 eV in the vacuum's step, and by up to 1.9 eV, or 30% of an ionisation energy.", "In PBEsol, Quantum ESPRESSO's energies for each area differ from VASP's by 1.1% on average, in 82 of our bare films.", "On average over the 348 of our bare HfO2 films that had both, one-shot HSE06 differs from self-consistent HSE06 by 0.3% in the energy for each area, +0.05 eV (+0.6%) in the ionisation energy and +0.13 eV (+2.5%) in the gap.", "Another code, our DFT code, with its own PAW files, puts the polar, antipolar and tetragonal crystals' r²SCAN+rVV10 energies over the monoclinic's within 2.1 meV per cation of VASP's, and within 3.5%.", "A dopant's own empty level may be further off. One-shot gaps are wider than self-consistent ones by 10% in TiO2, 32% in CeO2, and within 5% of them in our other compounds that had both.", "A doped film often has several nearly tied forms, and which is lowest can change the vacuum's step by 1 eV, or as much as its whole size."], "thickness_at_the_crystal's_density_nm": 1.88, "segregation_energy_eV_per_Al": {"about": "The film's energy with the dopants there, over that with them in its middle.", "in the top layer": {"r²SCAN+rVV10": -0.853, "r²SCAN": -0.841, "PBEsol": -0.701, "LDA": -0.666, "one-shot HSE06": -0.841, "methods_agree_on_the_sign": "yes"}, "in the second layer": {"r²SCAN+rVV10": -0.125, "r²SCAN": -0.092, "PBEsol": -0.119, "LDA": -0.177, "one-shot HSE06": -0.082, "methods_agree_on_the_sign": "yes"}}, "about_the_edges": "Against the vacuum beside each face. The film's own edges are its last filled and first empty levels, wherever in the film they lie.", "the_undoped_film's_own_edges_eV": {"r²SCAN+rVV10": {"top": {"ionisation_energy": 6.5, "electron_affinity": 1.89}, "bottom": {"ionisation_energy": 6.51, "electron_affinity": 1.89}, "gap": 4.61}, "one-shot HSE06": {"top": {"ionisation_energy": 7.24, "electron_affinity": 1.43}, "bottom": {"ionisation_energy": 7.24, "electron_affinity": 1.43}, "gap": 5.81}}, "about_the_sites": "Coordinations are Hoppe's effective ones, with their weighted bond lengths, and charges are Bader's.", "with_the_dopants": {"in the top layer": {"search": "PET-MAD relaxed 919 starts, of which 0 left the phase, and r²SCAN+rVV10 relaxed 3. Of PET-MAD's starts, 3 came from the forms that like dopants or hosts take. The others ended +0.03 and +0.05 eV from this one.", "r²SCAN+rVV10_change_in_the_bonds_far_from_them_A": 0.0, "that_change_in_each_layer_from_the_top_A": [0.3, 0.04, 0.01, 0.01, 0.0, 0.0], "solution_energy_eV_per_Al": {"r²SCAN+rVV10": 0.223, "r²SCAN": 0.26, "PBEsol": 0.314, "LDA": 0.258, "one-shot HSE06": 0.367, "methods_agree_on_the_sign": "yes"}, "change_from_the_undoped_film_in_the_top's_vacuum_over_the_bottom's_eV": {"r²SCAN+rVV10": -0.18, "r²SCAN": -0.17, "PBEsol": -0.19, "LDA": -0.2}, "the_film's_own_edges_eV": {"r²SCAN+rVV10": {"top": {"ionisation_energy": 6.05, "electron_affinity": 1.73}, "bottom": {"ionisation_energy": 6.23, "electron_affinity": 1.91}, "gap": 4.33}, "one-shot HSE06": {"top": {"ionisation_energy": 6.84, "electron_affinity": 1.26}, "bottom": {"ionisation_energy": 7.02, "electron_affinity": 1.44}, "gap": 5.57}}, "r²SCAN+rVV10_sites": [{"what": "Al", "depth_under_the_top_layer_A": -0.08, "coordination": 4.8, "bond_A": 1.871, "bader_charge_e": 2.5}, {"what": "H", "depth_under_the_top_layer_A": -1.99, "distances_to_those_before_A": [3.05]}]}, "in the second layer": {"search": "PET-MAD relaxed 860 starts, of which 0 left the phase, and r²SCAN+rVV10 relaxed 3. Of PET-MAD's starts, 2 came from the forms that like dopants or hosts take. The others ended +0.12 and +0.17 eV from this one.", "r²SCAN+rVV10_change_in_the_bonds_far_from_them_A": 0.0, "that_change_in_each_layer_from_the_top_A": [0.1, 0.22, 0.05, 0.01, 0.0, 0.0], "solution_energy_eV_per_Al": {"r²SCAN+rVV10": 0.951, "r²SCAN": 1.009, "PBEsol": 0.896, "LDA": 0.748, "one-shot HSE06": 1.125, "methods_agree_on_the_sign": "yes"}, "change_from_the_undoped_film_in_the_top's_vacuum_over_the_bottom's_eV": {"r²SCAN+rVV10": -0.13, "r²SCAN": -0.13, "PBEsol": -0.13, "LDA": -0.13}, "the_film's_own_edges_eV": {"r²SCAN+rVV10": {"top": {"ionisation_energy": 6.41, "electron_affinity": 1.79}, "bottom": {"ionisation_energy": 6.54, "electron_affinity": 1.92}, "gap": 4.62}, "one-shot HSE06": {"top": {"ionisation_energy": 7.15, "electron_affinity": 1.33}, "bottom": {"ionisation_energy": 7.28, "electron_affinity": 1.46}, "gap": 5.82}}, "r²SCAN+rVV10_sites": [{"what": "Al", "depth_under_the_top_layer_A": 3.37, "coordination": 6.0, "bond_A": 1.951, "bader_charge_e": 2.53}, {"what": "H", "depth_under_the_top_layer_A": 1.95, "distances_to_those_before_A": [2.12]}]}, "in the middle": {"search": "PET-MAD relaxed 593 starts, of which 0 left the phase, and r²SCAN+rVV10 relaxed 3. Of PET-MAD's starts, 4 came from the forms that like dopants or hosts take. The others ended +0.00 and +0.06 eV from this one.", "r²SCAN+rVV10_change_in_the_bonds_far_from_them_A": 0.02, "that_change_in_each_layer_from_the_top_A": [0.01, 0.03, 0.09, 0.21, 0.05, 0.02], "solution_energy_eV_per_Al": {"r²SCAN+rVV10": 1.076, "r²SCAN": 1.101, "PBEsol": 1.015, "LDA": 0.924, "one-shot HSE06": 1.207, "methods_agree_on_the_sign": "yes"}, "change_from_the_undoped_film_in_the_top's_vacuum_over_the_bottom's_eV": {"r²SCAN+rVV10": 0.23, "r²SCAN": 0.23, "PBEsol": 0.22, "LDA": 0.22}, "the_film's_own_edges_eV": {"r²SCAN+rVV10": {"top": {"ionisation_energy": 6.52, "electron_affinity": 1.98}, "bottom": {"ionisation_energy": 6.29, "electron_affinity": 1.75}, "gap": 4.54}, "one-shot HSE06": {"top": {"ionisation_energy": 7.26, "electron_affinity": 1.52}, "bottom": {"ionisation_energy": 7.03, "electron_affinity": 1.29}, "gap": 5.74}}, "r²SCAN+rVV10_sites": [{"what": "Al", "depth_under_the_top_layer_A": 9.01, "coordination": 5.5, "bond_A": 1.938, "bader_charge_e": 2.52}, {"what": "H", "depth_under_the_top_layer_A": 10.29, "distances_to_those_before_A": [2.23]}]}}, "r²SCAN+rVV10_structure_with_the_dopants_in_the_top_layer": {"cell_A": [[6.693, 0.0, 0.0], [3.221, 6.509, 0.0], [0.0, 0.0, 34.8]], "fractional_positions": {"H": "0.2655 0.3684 0.7986; 0.9232 0.3517 0.7931; 0.6687 0.5075 0.7901; 0.8597 0.9484 0.7815; 0.4023 0.9501 0.7746; 0.0057 0.5231 0.2236; 0.4819 0.1795 0.2071; 0.7368 0.0267 0.2057; 0.1754 0.1189 0.2014", "O": "0.7692 0.3613 0.7914; 0.1770 0.3267 0.7824; 0.4651 0.8189 0.7615; 0.7557 0.9971 0.7605; 0.4027 0.5029 0.7384; 0.0816 0.0812 0.7308; 0.8381 0.5054 0.7246; 0.5036 0.1497 0.7067; 0.0483 0.7104 0.7053; 0.4387 0.7890 0.6893; 0.7848 0.2382 0.6712; 0.1549 0.3467 0.6621; 0.7192 0.8636 0.6550; 0.3945 0.5141 0.6398; 0.1213 0.8928 0.6315; 0.8049 0.5366 0.6165; 0.3614 0.0631 0.6113; 0.7235 0.1790 0.6007; 0.0978 0.5969 0.5809; 0.4586 0.7134 0.5699; 0.0181 0.2377 0.5648; 0.6993 0.8850 0.5514; 0.4228 0.2617 0.5400; 0.1049 0.9082 0.5267; 0.6656 0.4313 0.5206; 0.0233 0.5537 0.5098; 0.4039 0.9606 0.4909; 0.7614 0.0822 0.4801; 0.3220 0.6059 0.4741; 0.0037 0.2532 0.4612; 0.7271 0.6291 0.4492; 0.4095 0.2762 0.4359; 0.9688 0.8003 0.4305; 0.3264 0.9220 0.4202; 0.7073 0.3305 0.4000; 0.0649 0.4512 0.3897; 0.6245 0.9743 0.3840; 0.3084 0.6204 0.3700; 0.0314 0.9974 0.3603; 0.7116 0.6455 0.3455; 0.2697 0.1710 0.3399; 0.6392 0.2771 0.3288; 0.0061 0.7027 0.3105; 0.3677 0.8269 0.3012; 0.9256 0.3502 0.2929; 0.6043 0.9887 0.2749; 0.3332 0.3715 0.2722; 0.0243 0.0051 0.2568; 0.5635 0.5481 0.2520; 0.9495 0.6560 0.2363; 0.2416 0.1862 0.2170; 0.6367 0.1714 0.2084", "Hf": "0.7455 0.2643 0.7294; 0.1881 0.3794 0.7247; 0.6981 0.8180 0.7166; 0.5176 0.2036 0.6462; 0.0441 0.6521 0.6383; 0.4785 0.7525 0.6323; 0.9985 0.2033 0.6267; 0.8211 0.5735 0.5553; 0.3448 0.0220 0.5481; 0.7782 0.1245 0.5433; 0.3033 0.5720 0.5354; 0.1232 0.9423 0.4654; 0.6493 0.3893 0.4574; 0.0823 0.4921 0.4526; 0.6061 0.9405 0.4455; 0.4288 0.3102 0.3742; 0.9518 0.7583 0.3680; 0.3840 0.8636 0.3629; 0.9108 0.3078 0.3545; 0.7216 0.6835 0.2845; 0.2466 0.1324 0.2759; 0.6890 0.2364 0.2705; 0.2129 0.6838 0.2679", "Al": "0.2564 0.7959 0.7265"}}, "run_times": ["a crystal's r²SCAN+rVV10 relaxation in VASP, with steps from PET-MAD (12 atoms): 473 s on 16 vCPUs (AMD EPYC).", "a search of the faces with the learned potential PET-MAD, 4 runs (72 to 84 atoms): 205 to 496 s each on 16 vCPUs (AMD EPYC).", "a film's r²SCAN+rVV10 relaxation in VASP, with steps from PET-MAD, 13 runs (72 to 85 atoms): 833 to 1,819 s each on 16 vCPUs (AMD EPYC, Intel Xeon).", "a search of the dopants' sites with the learned potential PET-MAD, 16 runs (85 atoms): 209 to 543 s each on 32 vCPUs (AMD EPYC, Intel Xeon).", "a search of the dopants' sites with the learned potential PET-MAD, 3 runs (85 atoms): 101 to 178 s each on 8 vCPUs (AMD EPYC).", "a film's single points in VASP, in r²SCAN+rVV10, r²SCAN, PBEsol and the LDA, with Bader's charges by critic2, 4 runs (84 to 85 atoms): 1,396 to 2,065 s each on 16 vCPUs (AMD EPYC, Intel Xeon).", "a film's one-shot HSE06 single point in VASP, after one in r²SCAN+rVV10, 4 runs (84 to 85 atoms): 1,356 to 1,685 s each on 32 vCPUs (AMD EPYC, Intel Xeon).", "a crystal's single points in VASP, in r²SCAN+rVV10, r²SCAN, PBEsol and the LDA, with Bader's charges by critic2, 2 runs (10 to 12 atoms): 213 to 283 s each on 8 vCPUs (AMD EPYC).", "a crystal's one-shot HSE06 single point in VASP, after one in r²SCAN+rVV10, 3 runs (10 to 12 atoms): 135 to 283 s each on 8 vCPUs (AMD EPYC).", "a crystal's r²SCAN+rVV10 relaxation in VASP, with steps from PET-MAD (10 atoms): 385 s on 8 vCPUs (AMD EPYC).", "a crystal's single points in VASP, in r²SCAN+rVV10, r²SCAN, PBEsol and the LDA, with Bader's charges by critic2 (12 atoms): 176 s on 16 vCPUs (AMD EPYC).", "a molecule's r²SCAN+rVV10 relaxation in VASP, and its single points in the other functionals (3 atoms): 457 s on 16 vCPUs (AMD EPYC)."]}